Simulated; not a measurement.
{"formula": "LiBaCuF6", "space_group": "P312", "property": "electric field gradients and quadrupole couplings", "method": {"name": "r²SCAN", "program": "dft", "known_error": "In our tests on 74 crystals, none a known magnet or with a U, 83 quadrupole couplings lay typically 10% from the measured ones, but small ones can be far off, and in four salts with nearly degenerate d orbitals Fe's Mössbauer splittings were mostly 1.6 to 3 times too large."}, "notes": ["The gradients are for atoms at rest. Vzz is the tensor's principal value of largest size. A coupling is the size of eQVzz/h, for the isotope's tabulated quadrupole moment Q (Stone, IAEA, INDC(NDS)-0833, 2021).", "The gradients are those of the magnetic state, whose order, uneven filling of the orbitals or slight distortion can give a site a gradient or an asymmetry that the structure's symmetry forbids. Where it makes a site's atoms differ, the largest is given. An NQR line leaves out the hyperfine field of that order, which would split it.", "The remaining notes are on the crystal's structure and ground state.", "r²SCAN can choose the wrong magnetic order, or give one to a crystal that really has none."], "caution": "The crystal's structure or ground state is in some doubt; see the notes after the results.", "structure": {"cell": {"a": 5.191, "c": 5.552}, "sites": [["Li", "1a", 0, 0, 0], ["Ba", "1d", "1/3", "2/3", 0.5], ["Cu", "1e", "2/3", "1/3", 0], ["F", "6l", 0.3519, 0.0559, 0.1965]], "relaxed_in": "r²SCAN", "starting_structure": "a calculated one from the Alexandria database"}, "values": {"sites": {"Li": {"Vzz_1e21_V_per_m2": 0.014, "asymmetry": 0.0, "isotope": "7Li", "quadrupole_coupling_size_MHz": 0.013, "highest_NQR_line_MHz": 0.007}, "Ba": {"Vzz_1e21_V_per_m2": -10.6, "asymmetry": 0.0, "isotope": "137Ba", "quadrupole_coupling_size_MHz": 60.4, "highest_NQR_line_MHz": 30.2}, "Cu": {"Vzz_1e21_V_per_m2": 0.53, "asymmetry": 0.01, "Vzz_axis": "along c", "isotope": "63Cu", "quadrupole_coupling_size_MHz": 2.82, "highest_NQR_line_MHz": 1.41}, "F": {"Vzz_1e21_V_per_m2": 11.9, "asymmetry": 0.1}}}, "ground_state": {"method": "r²SCAN", "program": "dft", "energy_above_hull_meV_per_atom": 21, "magnetic_order": "antiferromagnetic"}, "notes_on_the_results": {"notes": ["By Löwdin's projections, Cu's d orbitals hold 8.78 electrons, and dxy + dx²−y² − (dxz + dyz)/2 − dz² is +0.02, with z along the axis of Vzz. These counts move charge from anions to cations, so they compare only between sites with like neighbours, and to about 0.03 electron. A positive imbalance makes Vzz more positive, but uneven p orbitals, which aren't counted, often outweigh it.", "The remaining notes are on the crystal's structure and ground state.", "Without a U, the gap in r²SCAN of a compound with moments on an open d shell can be several times too narrow."]}, "run_times": {"this_property": ["r²SCAN single point with electric field gradients (18 atoms, 224 k-points, spin-polarised): 2.8 min on 16 vCPUs (Intel Xeon).", "r²SCAN single point (18 atoms, 224 k-points, spin-polarised): 2.5 min on 16 vCPUs (Intel Xeon).", "Together these used 84 vCPU-minutes."]}}